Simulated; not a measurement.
{"formula": "RbK2AgBr4", "space_group": "Cmcm", "property": "effective masses", "method": {"name": "r²SCAN+rVV10 without spin–orbit coupling or phonons, as the bare bands' conductivity masses, averaged over each edge's carriers at 300 K", "program": "The DFT code and BoltzTraP2 26.3.1", "known_error": "In our tests against HSE06 with spin–orbit coupling, r²SCAN's mean masses were 8% off for the electrons of 12 semiconductors and 13% off for the holes of nine, which were mostly too light."}, "notes": ["A carrier's mass is the harmonic mean over directions.", "The distance to the next band is the least at one k-point, among the states within 0.1 eV of the edge.", "The remaining notes are on the crystal's structure and ground state.", "r²SCAN+rVV10 puts Cu's and Ag's filled d levels too high, so such a compound's gap is typically 1 to 2 eV too narrow, and can close."], "structure": {"cell": {"a": 4.565, "b": 15.24, "c": 15.799}, "sites": [["Rb", "4c", 0, 0.1168, 0.25], ["K", "8f", 0, 0.3682, 0.0554], ["Ag", "4c", 0, 0.8486, 0.25], ["Br", "4a", 0, 0, 0], ["Br", "4c", 0, 0.445, 0.25], ["Br", "8f", 0, 0.2696, 0.6236]], "relaxed_in": "r²SCAN+rVV10", "starting_structure": "a calculated one from the Alexandria database"}, "values": {"electron_mass_mₑ": 0.44, "electron_masses_by_direction_mₑ": {"along a": 0.35, "along b": 0.51, "along c": 0.51}, "electron_density_of_states_mass_mₑ": 0.44, "effective_density_of_conduction_states_at_300_K_per_cm3": 7.2e+18, "conduction_bottom_at": "Γ", "distance_to_the_next_conduction_band_eV": 0.34, "hole_mass_mₑ": 3.0, "hole_masses_by_direction_mₑ": {"along c": 1.6, "along a": 3.2, "along b": 17}, "hole_density_of_states_mass_mₑ": 3.8, "effective_density_of_valence_states_at_300_K_per_cm3": 1.9e+20, "valence_top_at": "Γ", "distance_to_the_next_valence_band_eV": 0.0}, "ground_state": {"method": "r²SCAN+rVV10", "program": "dft", "energy_above_hull_meV_per_atom": 25, "magnetic_order": "none"}, "run_times": {"this_property": ["r²SCAN+rVV10 single point with band energies, 6 runs (16 atoms, 24 k-points): from 10 s (bands at 28 k-points) to 72 s (bands at 245 k-points) on 16 vCPUs, summing to 3.4 min.", "BoltzTraP2, band interpolation and Boltzmann transport (16 atoms, 11 bands, 507 irreducible k-points): 14 s on 4 vCPUs (Intel Xeon).", "Together these used 55 vCPU-minutes."]}}